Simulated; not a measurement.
{"formula": "Ti5B2As", "space_group": "I4/mcm", "property": "electric field gradients and quadrupole couplings", "method": {"name": "r²SCAN", "program": "dft", "known_error": "In our tests on 74 crystals, none a known magnet or with a U, 83 quadrupole couplings lay typically 10% from the measured ones, but small ones can be far off, and in four salts with nearly degenerate d orbitals Fe's Mössbauer splittings were mostly 1.6 to 3 times too large."}, "notes": ["The gradients are for atoms at rest. Vzz is the tensor's principal value of largest size. A coupling is the size of eQVzz/h, for the isotope's tabulated quadrupole moment Q (Stone, IAEA, INDC(NDS)-0833, 2021). A site's number counts its element's sites in the structure's order.", "The gradients are those of the magnetic state, whose order, uneven filling of the orbitals or slight distortion can give a site a gradient or an asymmetry that the structure's symmetry forbids. Where it makes a site's atoms differ, the largest is given. An NQR line leaves out the hyperfine field of that order, which would split it.", "The remaining notes are on the crystal's structure and ground state.", "r²SCAN can give a metal moments that are too large, or that the real one lacks, and can choose the wrong order."], "caution": "Some of these results are doubtful; see the notes after them.", "structure": {"cell": {"a": 6.092, "c": 11.578}, "sites": [["Ti", "4c", 0, 0, 0], ["Ti", "16l", 0.172, 0.672, 0.1336], ["B", "8h", 0.3902, 0.8902, 0], ["As", "4a", 0, 0, 0.25]], "relaxed_in": "r²SCAN", "starting_structure": "a calculated one from the Alexandria database"}, "values": {"sites": {"Ti1": {"Vzz_1e21_V_per_m2": 6.53, "asymmetry": 0.0, "isotope": "49Ti", "quadrupole_coupling_size_MHz": 39.0, "highest_NQR_line_MHz": 8.35}, "Ti2": {"Vzz_1e21_V_per_m2": -2.59, "asymmetry": 0.22, "isotope": "49Ti", "quadrupole_coupling_size_MHz": 15.5, "highest_NQR_line_MHz": 3.3}, "B": {"Vzz_1e21_V_per_m2": 0.4, "asymmetry": 0.39, "isotope": "11B", "quadrupole_coupling_size_MHz": 0.394, "highest_NQR_line_MHz": 0.202}, "As": {"Vzz_1e21_V_per_m2": 5.98, "asymmetry": 0.0, "Vzz_axis": "along c (towards a neighbouring Ti)", "isotope": "75As", "quadrupole_coupling_size_MHz": 44.9, "highest_NQR_line_MHz": 22.5}}}, "ground_state": {"method": "r²SCAN", "program": "dft", "energy_above_hull_meV_per_atom": 57, "magnetic_order": "ferromagnetic", "kind_of_order_is_decided_in_this_method": false}, "notes_on_the_results": {"notes": ["By Löwdin's projections, As's p orbital along the axis of Vzz holds 1.29 electrons, and the two across it 1.36 each on average. These counts move charge from anions to cations, so they compare only between sites with like neighbours, and to about 0.03 electron. In our tests an imbalance of under 0.2 electron followed the gradient poorly.", "At Ti1, Ti2 and B, a coarser mesh of k-points may change the gradient by up to a quarter, or by 0.04 × 10²¹ V/m² where it is small.", "The remaining notes are on the crystal's structure and ground state.", "The magnetic order is undecided, since the lowest states are too close to rank with confidence."]}, "run_times": {"this_property": ["r²SCAN single point with electric field gradients, 2 runs (16 atoms, spin-polarised): 15 s (432 k-points) and 42 s (864 k-points) on 16 vCPUs.", "r²SCAN single point (16 atoms, 8×8×8 k-mesh, spin-polarised): 28 s on 16 vCPUs (AMD EPYC).", "Together these used 23 vCPU-minutes."]}}